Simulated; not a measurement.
{"fragment": "HMe-amd", "formula": "C4H10N2", "abbreviations": {"HMe-amd": "N,N'-dimethylacetamidine, C4H10N2"}, "face": "θ-CuAl₂(001)", "about": "Part of a network of reactions for the thermal atomic layer deposition of CuAl2 on itself. The slab was cut from the crystal at rev-vdW-DF2's lattice (a = 6.044, c = 4.870 Å), and is 7.1 Å thick, with its lowest 55% of atoms held and Al outermost. In rev-vdW-DF2 it had the lowest surface energy of 29 endings of 9 low-index faces that aren't polar, each in its smallest cell, at chemical potentials midway between those of the film's equilibria with its two neighbouring solids. In rev-vdW-DF2's tests of this slab with Cl, CO and an adatom, a finer k-mesh than the energies' moved an energy of adsorption by up to 0.07 eV (5.8%), a wider cell (where the site was the same) by 0.02 eV (1.8%), and more held layers by 0.10 eV (8.0%), where the percentages are of those energies' mean size. The film is taken to be this form of the crystal, though it may grow in another, or be amorphous.", "method": "Plane-wave PAW DFT. rev-vdW-DF2 made the structures and vibrations, from starts that learned potentials proposed, and r²SCAN+rVV10, optB88-vdW and RPBE are single points on those structures. optB88-vdW is close kin to rev-vdW-DF2, so their agreement shows little, and RPBE has no dispersion, so it binds large fragments too weakly. A star marks what is adsorbed. Each fragment is alone in its cell on a clean face, where a film that grows is crowded and rough. Energies are electronic, with no zero-point energy unless they say so. The slab is Al64Cu24, with its lowest 48 atoms held, in a cell of 1.46 nm² by 25 Å, with a dipole correction. Its k-mesh is 3×3 for structures and 3×3 for energies, which are extrapolated from a Gaussian smearing of 0.2 eV. Each energy had a search for lower electronic states. rev-vdW-DF2's also tested for a magnet, and the other methods have spin only where it found one. Free molecules and solids were relaxed in rev-vdW-DF2 too, in cells and meshes of their own, and each method has one cutoff for them and the slab. Atoms count as bonded within 1.22 times the sum of their covalent radii plus 0.1 Å, and hollows of different stacking aren't told apart. Wavenumbers are with the slab held still, so by the reduced mass the stretch of a bond to one of its atoms is too low, by up to about half where that atom is much the lighter.", "search": "The learned potential PET-MAD relaxed 112 starts, which were made by docking it at random sites. It then tried 96 changes to the lowest. Another learned potential relaxed 144 more starts. DFT relaxed 5 of the proposed structures.", "known_errors": ["Against 9 binding energies of H, O and small molecules on Ru, Rh and Ir, derived from measurements, the mean absolute error was 0.33 eV (29% of the mean size) in rev-vdW-DF2, 0.49 (43%) in r²SCAN+rVV10, 0.33 (29%) in optB88-vdW and 0.29 (25%) in RPBE. In rev-vdW-DF2, all of them were too strong. RPBE's error is mostly that of NH₃ and two alkanes, which it binds too weakly or not at all. In rev-vdW-DF2, 7 differences between them of over 0.2 eV (0.61 on average) were 25% off, and 100% had the right sign. So rev-vdW-DF2 missed our pass mark (0.2 eV and 25%, with differences under 50% off and 85% right in sign). Trends between faces are barely tested. No measured case had a halogen, a precursor or a large ligand, or was on Mo or a compound.", "A random 75 early fragments were searched again, about three times as hard and from another seed. In rev-vdW-DF2 that found a state over 0.1 eV lower (3% of a mean formation energy) in 6 of them, by at most 0.8 eV. The larger ones among them had had about 50 to 65 starts on PET-MAD, where later ones have 112."], "adsorption_energy_eV": {"reaction": "HMe-amd(g) → HMe-amd*", "rev-vdW-DF2": -2.12, "r²SCAN+rVV10": -2.33, "optB88-vdW": -2.24, "RPBE": -0.78, "range": "1.55 eV, 83% of their mean size (0.21 eV without RPBE)", "signs": "agree"}, "formation_energy_eV": {"reaction": "4 CH4(g) + 2 NH3(g) → HMe-amd* + 6 H2(g)", "rev-vdW-DF2": 2.43, "r²SCAN+rVV10": 2.82, "optB88-vdW": 2.25, "RPBE": 4.54, "range": "2.29 eV, 76% of their mean size (0.57 eV without RPBE)", "signs": "agree"}, "desorption": {"about": "Whole, by detailed balance with an ideal gas, assuming that every collision sticks with no barrier, on 15 sites a nm². It may react sooner. The adsorbate's atoms vibrate harmonically on a rigid slab, with imaginary modes and those under 50 cm⁻¹ raised to that, which understates the entropy of what is loosely bound.", "°C": [200, 300, 400], "rev-vdW-DF2_zero_point_change_on_adsorbing_eV": 0.06, "free_energy_of_adsorption_at_10_Pa_eV": {"rev-vdW-DF2": [-0.54, -0.22, 0.1], "r²SCAN+rVV10": [-0.75, -0.43, -0.11], "optB88-vdW": [-0.67, -0.35, -0.03]}, "log10_rate_constant_per_s": {"rev-vdW-DF2": [-1.8, 2.0, 4.6], "r²SCAN+rVV10": [-4.1, 0.1, 3.0], "optB88-vdW": [-3.2, 0.8, 3.6], "range": [2.3, 1.9, 1.6]}, "unbound_at_this_structure_or_too_weakly_bound_for_a_rate_in": ["RPBE"]}, "in_rev-vdW-DF2": {"bonded": "N to 2 Al; C to 1 Al; N to 1 Al", "bonds_to_the_slab_Å": {"N5–Al(s)": [1.97, 2.18], "C6–Al(s)": [2.06], "N11–Al(s)": [2.1]}, "own_bonds_Å": {"C1–N5": 1.49, "N5–C6": 1.49, "C6–C7": 1.53, "C6–N11": 1.55, "N11–C13": 1.49}, "bader_charge_e": -1.67, "bader_charges_e": {"C1": 0.27, "N5": -1.46, "C6": -0.03, "C7": 0.01, "N11": -1.14, "C13": 0.28}, "work_function_eV": {"clean": 4.06, "with_it": 3.32}, "largest_move_of_a_slab_atom_Å": 0.57, "wavenumbers_cm-1": "87 117 139 172 213 228 252 255 276 281 307 324 354 512 517 660 709 801 963 968 975 1018 1051 1068 1095 1125 1154 1176 1355 1365 1384 1394 1423 1428 1440 1449 1453 1456 2910 2926 2942 2970 2983 2991 3000 3015 3024 3282", "poses_and_their_eV_above_it_on_the_structures_mesh": [["N to 2 Al; C to 1 Al; N to 1 Al", 0.0], ["N to 2 Al; C to 2 Al; N to 1 Al", 0.12], ["N to 2 Al; C to 2 Al; N to 1 Al", 0.14]], "structure_Å": "C1 0.00 0.00 2.65; H2 0.01 0.87 3.33; H3 -0.23 -0.90 3.23; H4 1.02 -0.12 2.24; N5 -0.93 0.22 1.50; C6 -2.36 0.46 1.83; C7 -2.55 1.33 3.07; H8 -2.02 2.29 2.94; H9 -2.19 0.87 4.00; H10 -3.62 1.58 3.20; N11 -3.15 -0.85 1.99; H12 -4.09 -0.53 2.28; C13 -2.68 -1.82 3.02; H14 -1.78 -2.32 2.65; H15 -2.47 -1.34 3.99; H16 -3.46 -2.59 3.16; Al(s) -0.68 -0.96 -0.05; Al(s) -0.03 1.78 0.27; Al(s) -3.12 1.36 0.13; Al(s) -3.71 -1.81 0.21"}, "run_times": ["a search for a fragment's poses with the learned potential PET-MAD (104 atoms): 974 s on 16 vCPUs (AMD EPYC).", "relaxations with a learned potential, and not DFT (104 atoms): 33 s on one shared H100.", "rev-vdW-DF2 relaxation of a slab, 6 runs (88 to 104 atoms): 45 to 323 s each on 16 vCPUs (AMD EPYC).", "rev-vdW-DF2 single point on a slab, with a search for lower electronic states, 3 runs (88 to 104 atoms): 29 to 322 s each on 16 vCPUs (AMD EPYC).", "r²SCAN+rVV10 single point on a slab, with a search for lower electronic states, 2 runs (88 to 104 atoms): 112 to 210 s each on 16 vCPUs (AMD EPYC).", "optB88-vdW single point on a slab, with a search for lower electronic states, 2 runs (88 to 104 atoms): 32 to 66 s each on 16 vCPUs (AMD EPYC).", "RPBE single point on a slab, with a search for lower electronic states, 2 runs (88 to 104 atoms): 34 to 45 s each on 16 vCPUs (AMD EPYC).", "rev-vdW-DF2 force constants of an adsorbate by finite differences in the DFT code, 3 runs (104 atoms): 860 to 1,526 s each on 16 vCPUs (AMD EPYC)."]}